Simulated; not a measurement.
{"formula": "Cu4O3", "space_group": "I4_1/amd", "property": "relaxed structure and ground state", "method": {"name": "SCAN", "program": "VASP 6.6.1", "in_general": "The crystal is relaxed with density functional theory in VASP, a plane-wave PAW code, using SCAN, a meta-GGA functional, with spin. DFT starts from a learned potential's guess (PET-MAD or PET-OMat) where that lies near the starting structure, and from the starting structure too where the guess goes far. A few collinear magnetic orders are tried wherever a moment survives, and the relaxation keeps the starting symmetry unless such an order lowers it. All this is at 0 K, for perfectly ordered crystals, without zero-point energy, spin–orbit coupling, a Hubbard U or long-range dispersion forces. VASP gives the energies, forces and stresses, and our own optimiser moves the atoms and the cell, with the stress corrected for the finite cutoff."}, "structure": {"origin_choice": 2, "cell": {"a": 5.784, "c": 9.831}, "sites": [["Cu", "8c", 0, 0, 0], ["Cu", "8d", 0, 0, 0.5], ["O", "4a", 0, 0.75, 0.125], ["O", "8e", 0, 0.25, 0.1362]], "relaxed_in": "SCAN", "starting_structure": "a measured one from the Crystallography Open Database", "before_relaxation": {"space_group": "I4_1/amd", "origin_choice": 2, "cell": {"a": 5.837, "c": 9.932}, "sites": [["Cu", "8c", 0, 0, 0], ["Cu", "8d", 0, 0, 0.5], ["O", "4a", 0, 0.75, 0.125], ["O", "8e", 0, 0.25, 0.1327]]}}, "values": {"volume_Å3_per_atom": 11.75, "density_g_per_cm3": 6.1, "formation_energy_eV_per_atom": -0.673, "band_gap_eV": 0.84, "least_direct_gap_eV": 0.9, "magnetic_order": "antiferromagnetic", "net_spin_moment_μB_per_formula_unit": 0.0, "largest_atomic_spin_moment_μB": 0.61}, "measured": ["Measured at an unlisted temperature: a = 5.837 Å and c = 9.932 Å (O’Keeffe and Bovin, American Mineralogist 63, 180, 1978; COD 9000603). The relaxed volume is 2.8% smaller. In the measured cell, the relaxed fractional coordinates put every atom within 0.04 Å of its measured place."], "notes_on_the_results": {"notes": ["Relaxed Cu₄O₃: space group I4_1/amd, 14 atoms in the primitive cell, 11.75 Å³ per atom, 6.10 g/cm³", "Neighbours: Cu1 has 4 O (2 at 1.90 and 2 at 1.97 Å) and 4 Cu at 2.89 Å [CuO₄ square, angles 83 to 97°]. Cu2 has 2 O at 1.83 Å (180° apart) and 4 Cu at 2.89 Å. O1 has 4 Cu at 1.90 Å. O2 has 4 Cu (2 at 1.83 and 2 at 1.97 Å).", "Formation energy: −0.673 eV per atom, from fcc Cu (space group Fm-3m) and O₂ molecules.", "Magnetism: antiferromagnetic, with no net moment. Spins are opposed in half of the Cu1–Cu1 pairs at 2.89 Å and in 3/4 at 3.20 Å. The moments within atomic spheres, whose radii are about 0.4 of each atom's shortest bond and so grow with it, are Cu1 ±0.61; O2 ±0.14 and 0.00 μB.", "This is the lowest state found from nine collinear starts. On the structure relaxed from parallel spins, rougher runs with fewer k-points give the states these energies in meV per magnetic atom, by the share of Cu1–Cu1 pairs that are opposed: this order (half at 2.89 Å, 3/4 at 3.20 Å and half at 5.70 Å), −16.8; all at 2.89 Å, half at 3.20 Å and all at 5.70 Å, −13.1; half at 2.89 Å, 1/4 at 3.20 Å and half at 5.70 Å, −11.9; all at 2.89 Å, half at 3.20 Å and none at 5.70 Å, −10.2; parallel, 0. With each relaxed and with the full k-points, this state lies 23 meV per magnetic atom below parallel spins. In the rougher runs, another order has nearly this one's energy, and a gap in SCAN that is about 0.4 eV narrower. The list leaves out further states, from −9.9 up. The atoms that count as magnetic here are half of the Cu.", "This order strains the crystal by up to 0.4% and shifts atoms by up to 0.02 Å, which is averaged out in the structure above.", "Band gap (SCAN): 0.84 eV, indirect. The least direct gap is 0.90 eV. That is in the zone of the magnetic cell, which is twice as large as the crystal's primitive cell and folds its bands."]}, "run_times": {"this_calculation": ["VASP, SCAN single point, 5 runs (14 atoms, light settings): from 2.8 min (75 k-points) to 5.2 min (4×4×4 k-mesh, spin-polarised) on 4 vCPUs (AMD EPYC), summing to 22 min.", "VASP, SCAN single point, 10 runs (spin-polarised): from 2.4 min (14 atoms, 75 k-points, light settings) to 16 min (28 atoms, 64 k-points) on 16 vCPUs (AMD EPYC), summing to 65 min.", "The learned potential PET-OMat, finite-difference Hessian to precondition DFT's relaxation, 2 runs: 9 s (14 atoms) and 13 s (28 atoms) on 4 vCPUs (AMD EPYC).", "VASP, SCAN relaxation, 2 runs (spin-polarised, 4 steps): 20 min (14 atoms, 75 k-points) and 35 min (28 atoms, 32 k-points) on 16 vCPUs (AMD EPYC).", "VASP, SCAN single point with band energies (28 atoms, 64 k-points, bands at 117 k-points, spin-polarised): 66 min on 16 vCPUs (AMD EPYC).", "Together these used 51 vCPU-hours."]}}